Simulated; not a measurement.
{"formula": "U2Co3Al", "space_group": "P6_3/mmc", "property": "plasma frequency and Fermi velocity", "method": {"name": "r²SCAN", "program": "The DFT code and BoltzTraP2 26.3.1", "known_error": "In our tests on 28 metals, its plasma frequencies missed the measured ones by 13% in the median and were mostly too high, most of all in the magnets Fe and FeSn, at 1.7 and 2.6 times the measured."}, "notes": ["BoltzTraP2 interpolated the bands from 4914 irreducible k-points. The sums over the Fermi surface are at 300 K, without spin–orbit coupling. The plasma frequency is Drude's, unscreened. All electrons are taken to have one mean free path λ, which isn't calculated. Correlations that make electrons heavier are left out.", "In reality an actinide's 5f bands are much changed by spin–orbit coupling and by correlation, which are left out, so these figures are only a rough guide wherever those bands reach the Fermi level.", "These are the figures of the magnetic order that is given, and can change much with that order.", "The remaining notes are on the crystal's structure and ground state.", "r²SCAN puts the magnetic metals Cr, Fe and Co too low in energy beside many of their compounds, so one that has been made can seem unstable, most of all where that element is among its competing phases.", "A partly filled 5f shell has several states in r²SCAN, and a calculation can end in one that is up to 0.1 eV per atom above the lowest, with another gap and another ranking of the magnetic orders. In our tests, r²SCAN's volumes for metals with moments on uranium ran from 4% too small to 7% too large.", "DFT can miss strong correlation in the 5f bands of uranium, so the real states at the Fermi level may be quite different.", "r²SCAN can give a metal moments that are too large, or that the real one lacks, and can choose the wrong order."], "caution": "The crystal's structure or ground state is in some doubt; see the notes after the results.", "values": {"plasma_frequency_eV": 2.47, "rms_fermi_velocity_1e5_m_per_s": 1.87, "resistivity_times_mean_free_path_1e-16_ohm_m2": 17.3, "lowest_plasma_frequency_eV": 1.58, "highest_plasma_frequency_eV": 3.66, "resistivity_times_mean_free_path_along_best_axis_1e-16_ohm_m2": 9.04, "resistivity_times_mean_free_path_along_worst_axis_1e-16_ohm_m2": 32.0}, "structure": {"cell": {"a": 5.203, "c": 7.462}, "sites": [["U", "4f", "1/3", "2/3", 0.073], ["Co", "6h", 0.828, 0.656, 0.25], ["Al", "2a", 0, 0, 0]], "relaxed_in": "r²SCAN", "starting_structure": "a calculated one from the Materials Project"}, "ground_state": {"method": "r²SCAN", "program": "dft", "energy_above_hull_meV_per_atom": 51, "magnetic_order": "antiferromagnetic"}, "notes_on_the_results": {"notes": ["The plasma frequency is 1.58 eV in the ab plane and 3.66 along c, with a root mean square of 2.47. On their own k-mesh, these sums have 0.98 states per eV and atom at the Fermi level.", "The resistivity times λ is 32.0 × 10⁻¹⁶ Ω m² in the ab plane and 9.04 along c, with a harmonic mean of 17.3.", "The remaining notes are on the crystal's structure and ground state.", "The ground state's moments on uranium are the spins alone, without the orbital moments that spin–orbit coupling brings. The real moments on uranium, and their order, may be quite different, and in many such metals they vanish."]}, "run_times": {"this_property": ["r²SCAN single point with band energies, 45 runs (24 atoms, 350 k-points, spin-polarised): from 6.4 min (bands at 160 k-points) to 12 min (bands at 246 k-points) on 16 vCPUs (AMD EPYC), summing to 6.5 h.", "BoltzTraP2, band interpolation and Boltzmann transport, 5 runs (24 atoms): from 7 s (32 bands, 48 irreducible k-points) to 24 s (34 bands, 1,840 irreducible k-points) on 4 vCPUs, summing to 60 s.", "BoltzTraP2, band interpolation and Boltzmann transport (24 atoms, 34 bands, 4,914 irreducible k-points): 1.7 min on 32 vCPUs (AMD EPYC).", "Together these used 105 vCPU-hours."]}}